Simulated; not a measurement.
{"formula": "Sc3Zr", "space_group": "Pmm2", "property": "Bader charges", "method": {"name": "r²SCAN, with Bader's analysis of an all-electron density by linearised augmented plane waves (LAPW), on the structure that was relaxed by PAW", "program": "The DFT code, after a first analysis in the DFT code", "known_error": "LAPW is used since a first analysis by PAW showed a very flat density between the atoms. There a small change of the density can create, remove or multiply the electrons outside the atoms, and the DFT code warns that even a small error or strain can change an atom's charge by over 1 e. We give no figure for LAPW's own error, and these values are for one functional, one volume and one k-mesh, and for its default basis. A larger basis can still change or remove a faint maximum."}, "notes": ["Sites are numbered by element in the order of the structure's list, and are given only where an element's atoms differ by 0.05 e or more.", "A Bader charge is not an oxidation state: in a salt it's usually smaller, and in an alloy it also counts how the atoms share the space.", "Our own script averages the atoms' charges, and gives any maximum of the density on a bond between two like atoms of a non-metal or metalloid to those atoms.", "Electrons between the atoms, as in an electride, count as an atom's unless the density has a maximum there.", "The remaining notes are on the crystal's structure and ground state.", "r²SCAN can give a metal moments that are too large, or that the real one lacks, and can choose the wrong order."], "structure": {"cell": {"a": 3.277, "b": 5.188, "c": 5.724}, "sites": [["Sc", "1a", 0, 0, 0], ["Sc", "1b", 0, 0.5, 0.3331], ["Sc", "1c", 0.5, 0, 0.509], ["Zr", "1d", 0.5, 0.5, 0.8383]], "relaxed_in": "r²SCAN", "starting_structure": "a calculated one from the Alexandria database"}, "values": {"mean_charges_e": {"Sc": 0.78, "Zr": -2.19}, "charges_of_unlike_sites_e": {"Sc1": 0.87, "Sc2": 0.88, "Sc3": 0.6}, "mean_basin_volumes_Å3": {"Sc": 17.8, "Zr": 42.7}, "electrons_outside_the_atoms_per_formula_unit": 0.16}, "ground_state": {"method": "r²SCAN", "program": "dft", "energy_above_hull_meV_per_atom": 26, "magnetic_order": "antiferromagnetic", "kind_of_order_is_decided_in_this_method": false}, "notes_on_the_results": {"notes": ["The density has maxima away from the nuclei, whose 0.16 electrons per formula unit belong to no atom.", "Those maxima are faint: on the way to a nearby nucleus the density falls by at most 0.089%. The charges of a formula unit's atoms add up to the electrons outside the atoms, and so depend on them too.", "Without the faint maxima, the charge of one of Sc's sites would be about 0.10 e lower, by a rough estimate that shares each maximum equally among its nearest atoms.", "No other run in this record confirms LAPW's figures.", "The LAPW run was spin-polarised, and its cell of 8 atoms ended with an absolute magnetisation of 2.05 μB, for the first analysis's 2.04."]}, "run_times": {"this_property": ["r²SCAN single point with Bader charges (8 atoms, 1,056 k-points, spin-polarised): 1.7 min on 16 vCPUs (Intel Xeon).", "r²SCAN all-electron LAPW single point with Bader charges (8 atoms, 1,056 k-points, spin-polarised): 3.8 min on 16 vCPUs (Intel Xeon).", "Together these used 88 vCPU-minutes."]}}